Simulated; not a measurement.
{"formula": "GaAlN2", "space_group": "P-4m2", "property": "point defect", "of": {"defect": "Ga vacancy"}, "method": {"name": "HSE06 supercell at one k-point, with the atoms held where r²SCAN left them after a search in PBEsol, and corrected for its size", "program": "VASP 6.6.1, with our DFT code for the band gap and the permittivities, and pydefect 0.10.1 for the correction", "known_error": "This sort of defect wasn't checked systematically, but donors' levels deeper than 0.1 eV were 0.3 eV from measured ones on average, and anion vacancies' 0.5 eV; it binds localised holes less deeply than our study in r²SCAN, by up to 2 eV in the widest gaps."}, "notes": ["Charges from +3 to −3 were calculated, in a supercell of 72 atoms whose images lie 9.9 Å apart. There, at one mean-value k-point, away from Γ, VASP relaxed 36 defect structures with PBEsol, and then, with r²SCAN, the best at each charge that the defect held. A relaxation stops, often at its first step in the second functional, once it is predicted to gain under 4 meV more in the first or 8 meV in the second, and that gain is counted. One that runs out of steps may have up to 50 meV left. The size correction (after Kumagai and Oba) uses a static permittivity of 8.8 to 8.9 by axis.", "At a charge of −1 or above, the vacancy's holes can bond the anions around it in many ways. So further starting structures brought those anions together, or moved one towards the empty site. The most promising new structures, if any, were also relaxed in r²SCAN, and count where it finds them clearly lower. A still lower one isn't ruled out.", "The remaining notes are on the crystal's structure and ground state.", "The gap in r²SCAN is typically 20 to 30% too narrow, by our tests."], "caution": "Some of these results are doubtful; see the notes after them.", "values": {"host_band_gap_eV": 4.17, "stable_charges": null, "transition_levels": [{"charges": "+3/-2", "above_valence_band_eV": null, "below_conduction_band_eV": null}, {"charges": "-2/-3", "above_valence_band_eV": 2.92, "below_conduction_band_eV": 1.25}]}, "structure": {"cell": {"a": 3.139, "c": 4.423}, "sites": [["Ga", "1a", 0, 0, 0], ["Al", "1c", 0.5, 0.5, 0.5], ["N", "2g", 0, 0.5, 0.2609]], "relaxed_in": "r²SCAN", "starting_structure": "a calculated one from the Open Quantum Materials Database"}, "ground_state": {"method": "r²SCAN", "program": "our DFT code", "energy_above_hull_meV_per_atom": 16, "magnetic_order": "none"}, "notes_on_the_results": {"notes": ["VASP then ran HSE06 on four of the defect's structures and on the perfect cell, with the atoms held. Those are the states that were stable in r²SCAN or might become so, and the hybrid hasn't tested any other charge. The valence-band top is the perfect cell's highest level, moved by r²SCAN's step from its k-point to the true top, and the gap of 4.2 eV is HSE06's by our DFT code.", "As the Fermi level rises through the gap, the defect's charge seems to go from +3 to −2, then −3. (+3/−2) isn't settled: at a charge of +2, no state was found that holds its electron, but with a calculated band mass of 0.27 free-electron masses that would be bound too tightly for a hydrogen-like model. The charge of +3 may not be stable at all, since the state at a charge of −1 may lie lower. The charge of −2 may not be stable at all, since the state at a charge of +1 may lie lower. (−2/−3) lies 2.92 eV above the valence-band top and 1.25 eV below the conduction-band bottom.", "Counting from the valence-band top, the study from r²SCAN's energies, in the same gap, has (+3/−2) unsettled at 1.25 eV; (−2/−3) at 3.18 eV. That study's energy at a charge of −2 isn't plain r²SCAN's, whose self-interaction tends to spread a carrier. The trapped hole's energy is taken from its orbital, as calculated in the same structure without that carrier. Not all of that study's levels are settled.", "At a charge of −3, its 4 nearest N (at first 1.95 Å away) move about 0.15 Å outwards. At a charge of −2, with one unpaired electron and 73% of the atoms' spin on one N, its 4 nearest N (at first 1.95 Å away) move about 0.15 Å outwards. At a charge of +3, one N atom nearby moves 2.1 Å, into the empty site, and then has 3 N at 1.55 Å.", "With self-interaction taken out, the study in r²SCAN traps a hole 3.18 eV from the valence-band top, at a charge of −2. Methods can differ by half an eV or more on such a carrier, even on one structure.", "These further numbers aren't settled. By HSE06's own states, at +3, −2 and −3, (+3/−2) lies 1.35 eV above the valence-band top.", "At a charge of +3 it has in effect become N on Ga's site beside a vacancy of N. No barrier to that change was calculated, so a plain vacancy may persist, with other levels. Only the nearest neighbours are listed, so longer bonds may be left out.", "HSE06 often makes so wide a gap too narrow, by a few tenths of an eV or, in the widest, by over 2 eV, so levels may lie further from one edge or both than is given, and one just inside the true gap may be missed.", "The remaining notes are on the crystal's structure and ground state.", "Another structure of this formula, one from the Materials Project in space group P3m1, lies 8 meV per atom below the crystal."]}, "run_times": {"this_property": ["Our DFT code, r²SCAN single point (4 atoms, 192 k-points): 4 s on 4 vCPUs (Intel Xeon).", "Our DFT code, HSE06 single point with band energies (4 atoms, 108 k-points, bands at 1 k-point): 6 s on 16 vCPUs (Intel Xeon).", "Our DFT code, r²SCAN single point with band energies (4 atoms, 567 k-points, bands at 4 k-points): 5 s on 4 vCPUs (Intel Xeon).", "Our DFT code, r²SCAN DFPT Γ-point phonons, permittivity and Born charges with their ground state (4 atoms, 192 k-points, further k-points of its own for the field's response): 11 s on 4 vCPUs (AMD EPYC).", "pydefect, finite-size charge corrections, 47 runs: 1 to 3 s each on 4 vCPUs, summing to 90 s.", "Its runs, timed or not, include those on the perfect crystal, and the semilocal search for the defect's structures."]}}